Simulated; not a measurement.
{"formula": "Ga4AlSb5", "space_group": "R3m", "property": "self-trapping of a carrier as a small polaron", "of": {"carrier": "electron"}, "method": {"name": "r²SCAN+rVV10 supercell at one k-point, searched from several distortions in PBEsol, with the carrier's self-interaction avoided by taking its energy from an orbital of the distorted, neutral cell and its forces from a run with a twentieth of it", "program": "VASP 6.6.1, with our DFT code for the permittivities", "known_error": "In 34 cases in oxides and halides, of which only three were free holes, it agreed with measurement on whether a carrier traps itself."}, "notes": ["A starting distortion around a single atom was calculated for Ga, and for no other element. A lower state may have been missed, since the starting structures covered three of the four sites of Ga.", "Only a few of the crystal's bonds and sites were distorted, so a trap elsewhere isn't ruled out.", "The values leave out spin–orbit coupling.", "The remaining notes are on the crystal's structure and ground state.", "Without spin–orbit coupling, a narrow gap in r²SCAN+rVV10 of a compound of Sb, Te, Hg or Tl can be too wide as well as too narrow.", "With spin–orbit coupling a gap in r²SCAN+rVV10 is usually too narrow, so it needn't be nearer the real one than the gap without."], "values": {"trapping_energy_eV": 0.0}, "structure": {"cell": {"a": 4.325, "c": 52.961}, "sites": [["Ga", "3a", 0, 0, 0], ["Ga", "3a", 0, 0, 0.2004], ["Ga", "3a", 0, 0, 0.3998], ["Ga", "3a", 0, 0, 0.6002], ["Al", "3a", 0, 0, 0.8], ["Sb", "3a", 0, 0, 0.0499], ["Sb", "3a", 0, 0, 0.2503], ["Sb", "3a", 0, 0, 0.4498], ["Sb", "3a", 0, 0, 0.6501], ["Sb", "3a", 0, 0, 0.8504]], "relaxed_in": "r²SCAN+rVV10", "starting_structure": "a guess, made by putting other elements into another crystal's structure, and relaxing or resizing it with learned potentials"}, "ground_state": {"method": "r²SCAN+rVV10", "program": "our DFT code", "energy_above_hull_meV_per_atom": 1, "magnetic_order": "none"}, "notes_on_the_results": {"notes": ["The supercell has 70 atoms, and its images lie 11.4 Å apart. In that cell, at one mean-value k-point, away from Γ, VASP relaxed three starting distortions with PBEsol, in which none bound the electron, and then the likeliest of them with r²SCAN+rVV10. In r²SCAN+rVV10, at that k-point, the undistorted cell's lowest empty orbital is 56% on Ga and 42% on Sb, counting only what lies within spheres about the atoms, which would miss much of it if it is s-like.", "No self-trapped electron was found. From the likeliest starting structure it spread too far to count as localised in both functionals, even when the forces that it exerts on the atoms were artificially increased. So the trapping energy is given as 0. A large polaron, wider than the cell, isn't ruled out."]}, "run_times": {"this_property": ["Our DFT code, r²SCAN single point, 2 runs (10 atoms): 9 s (49 k-points) and 15 s (169 k-points) on 4 vCPUs (AMD EPYC).", "Our DFT code, r²SCAN single point with band energies, 2 runs (10 atoms, 100 k-points): 14 s (bands at 7 k-points) and 27 s (bands at 55 k-points) on 4 vCPUs (AMD EPYC).", "Our DFT code, r²SCAN DFPT Γ-point phonons, permittivity and Born charges with their ground state (10 atoms, 169 k-points, further k-points of its own for the field's response): 4.4 min on 16 vCPUs (AMD EPYC)."]}}